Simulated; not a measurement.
{"formula": "SrMgCu4", "space_group": "F-43m", "property": "electric field gradients and quadrupole couplings", "method": {"name": "r²SCAN", "program": "dft", "known_error": "In our tests on 74 crystals, 83 quadrupole couplings of various elements lay typically 10% from the measured ones, and within 25% four times in five, though small ones can be far off."}, "notes": ["The gradients are for atoms at rest. Vzz is the tensor's principal value of largest size. A coupling is the size of eQVzz/h, for the isotope's tabulated quadrupole moment Q (Stone, IAEA, INDC(NDS)-0833, 2021)."], "values": {"sites": {"Sr": {"Vzz_1e21_V_per_m2": 0.0}, "Mg": {"Vzz_1e21_V_per_m2": 0.0}, "Cu": {"Vzz_1e21_V_per_m2": -3.94, "asymmetry": 0.0, "Vzz_axis": "along ⟨111⟩", "isotope": "63Cu", "quadrupole_coupling_size_MHz": 21.0, "highest_NQR_line_MHz": 10.5}}}, "structure": {"cell": {"a": 7.349}, "sites": [["Sr", "4a", 0, 0, 0], ["Mg", "4c", 0.25, 0.25, 0.25], ["Cu", "16e", 0.6228, 0.6228, 0.6228]], "relaxed_in": "r²SCAN", "starting_structure": "a calculated one from the Alexandria database"}, "ground_state": {"method": "r²SCAN", "program": "dft", "energy_above_hull_meV_per_atom": 89, "magnetic_order": "none"}, "notes_on_the_results": {"notes": ["Among the atoms of Cu, Vzz lies along 4 different directions.", "By Löwdin's projections, Cu's d orbitals hold 9.78 electrons, and dxy + dx²−y² − (dxz + dyz)/2 − dz² is +0.02, with z along the axis of Vzz. These counts move charge from anions to cations, so they compare only between sites with like neighbours, and to about 0.03 electron. A positive imbalance makes Vzz more positive, but uneven p orbitals, which aren't counted, often outweigh it."]}, "run_times": {"this_property": ["r²SCAN single point with electric field gradients, 2 runs (6 atoms): 16 s (12×12×12 k-mesh) and 42 s (16×16×16 k-mesh) on 4 vCPUs (Intel Xeon).", "r²SCAN single point (6 atoms, 1,024 k-points): 15 s on 4 vCPUs (Intel Xeon).", "Together these used 4.9 vCPU-minutes."]}}